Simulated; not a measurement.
{"formula": "La2ScAlO6", "space_group": "P2_1/c", "property": "band gap", "method": {"name": "HSE06, without phonons or spin–orbit coupling, but for the values that name the coupling", "program": "dft"}, "notes": ["Coordinates of k are in the reciprocal axes of the conventional cell."], "structure": {"cell": {"a": 5.555, "b": 5.548, "c": 9.593, "beta": 125.12}, "sites": [["La", "4e", 0.257, 0.0227, 0.7509], ["Sc", "2a", 0, 0, 0], ["Al", "2d", 0.5, 0, 0.5], ["O", "4e", 0.1869, 0.0118, 0.2605], ["O", "4e", 0.2743, 0.7136, 0.0391], ["O", "4e", 0.3273, 0.2322, 0.0394]], "relaxed_in": "r²SCAN", "starting_structure": "a calculated one from the Alexandria database"}, "values": {"band_gap_eV": 5.91, "gap_type": "indirect, but nearly direct", "valence_top_at": "zone-boundary point k = (0.5, 0, 0)", "conduction_bottom_at": "Γ", "least_direct_gap_eV": 5.93, "least_direct_gap_at": "Γ", "band_gap_with_spin_orbit_eV": 5.92}, "ground_state": {"method": "r²SCAN", "program": "dft", "energy_above_hull_meV_per_atom": 17, "band_gap_eV": 4.83, "magnetic_order": "none"}, "notes_on_the_results": {"notes": ["The gap with spin–orbit coupling is HSE06's, plus the 0.01 eV that the coupling adds to the gap in r²SCAN on this structure."], "on_the_method": {"known_error": "In our tests on crystals other than halides to which it gave 4 to 6 eV, HSE06 missed 14 measured band gaps by 0.4 eV on average, nearly always too narrow, and 28 edges of absorption by as much, either way."}}, "run_times": {"this_property": ["HSE06 single point with band energies (20 atoms, 24 k-points, bands at 6 k-points): 20 s on 16 vCPUs (AMD EPYC).", "r²SCAN+SOC single point with band energies (20 atoms, 36 k-points, with a search for the band edges over many further k-points): 21 s on 16 vCPUs (AMD EPYC).", "Together these used 11 vCPU-minutes.", "Of these, the runs added for a study of the band edges with spin–orbit coupling (methods run: r²SCAN+SOC) used 5.6 vCPU-minutes.", "A calculation may also rest on runs that weren't added for it."]}}